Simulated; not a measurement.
{"material": "P6₃/mmc PtSn(10-11) on Fm-3m TiN(100)", "family": "joints between two conductors", "design": {"substrate": "TiN", "film": "PtSn", "fit": 1}, "method": "One abrupt interface between two stoichiometric slabs in vacuum, at 0 K, with the film strained to the substrate. Indices are on the axes of each space group's standard setting. Each crystal was relaxed beforehand in r²SCAN+rVV10 in VASP. The learned potential PET-MAD ranked its faces and endings, and with D3 chose the arrangement, and but for magnetic metals and some other magnets set the film's thinning and inner displacements and each slab's far face, which DFT holds as they are. r²SCAN+rVV10 in our DFT code (PAW, 480 eV, dipole correction) relaxed up to 6 Å on each side of the interface, and the same atoms of each slab alone, for up to three pairs of endings. The values are those of the pair with the highest work of separation less the cost of its two cuts, which is the potential's less what the bare slabs gain in DFT.", "check_against_measurements": {"summary": "The works were compared with published values for 30 pairs. The 6 pairs of solid elements, whose values rest on estimated surface energies, were 0.27 J/m² off (root mean square), but the 24 of a metal on a carbide, nitride or boride, mostly measured as liquid drops and then raised by 28% (the median by which the solid metals' calculated surface energies exceed their liquids' measured surface tensions), were 1.3 J/m² too high on average, and their differences hardly beat predicting none (1.15 against 1.26 J/m²). The work functions of 41 faces, nearly all of elements, were 0.31 eV off, and 0.11 eV too low on average. Works between other compounds, and the distance, are unchecked. About a fifth of the library was added after this comparison: most of its magnets, ordered alloys and semimetals, every crystal of over 24 atoms, and those with Pr, Nd or a noble gas.", "properties": {"work of separation": {"bar": "missed, with an error in a change of 1.18 J/m², against a bar of 0.45 and 1.44 for predicting no change", "least_change_taken_as_resolved": "1.45 J/m²"}, "contact potential": {"bar": "missed, with an error in a change of 0.41 eV, against a bar of 0.30 and 0.82 for predicting no change", "least_change_taken_as_resolved": "0.45 eV"}}}, "warnings": ["Nothing tests how far the two crystals would react in time, or whether this interface could be grown. Other faces, endings or oxygen contents can give very different values."], "substrate": {"formula": "TiN", "space_group": "Fm-3m", "lattice_lengths_A": [4.233, 4.233, 4.233], "face": "(100)", "cells_in_the_ending": 1, "outer_planes_before_relaxing": "TiN, TiN at 2.1 Å", "on_the_relaxed_bare_face": "each element's outermost atom lies at a depth of 0.0 Å for N and 0.2 Å for Ti", "bare_work_function_eV": 2.84}, "film": {"formula": "PtSn", "space_group": "P6_3/mmc", "lattice_lengths_A": [4.128, 4.128, 5.466], "face": "(10-11)", "cells_in_the_ending": 1, "outer_planes_before_relaxing": "Pt, PtSn at 1.4 Å, Sn at 1.7 Å, Pt at 3.0 Å", "on_the_relaxed_bare_face": "each element's outermost atom lies at a depth of 0.0 Å for Pt and 1.0 Å for Sn", "note": "The lattice lengths are the unstrained crystal's, and the bare levels the strained film's.", "bare_work_function_eV": 4.84}, "fit": "1 cell of PtSn(10-11) on 3 of TiN(100), with [1-210] along [001], in 26.9 Å² and 52 atoms; the film is strained by +2.5% and −2.8% in the plane and +0.4% along its normal", "values": {"work_of_separation_J_per_m2": 2.1, "shortest_distance_across_A": 2.04, "contact_potential_eV": 2.0}, "standard_errors": {}, "definitions": {"work_of_separation_J_per_m2": "The energy to part the interface into two relaxed slabs, with the film still strained.", "shortest_distance_across_A": "The shortest distance between an atom of the substrate and one of the film.", "contact_potential_eV": "The film's work function less the substrate's, on the bare faces that join."}, "search": ["the learned potential PET-MAD, with D3's dispersion, relaxed 32 placings of 2 pairs of endings, and has a work of separation of 2.06 J/m² for this one", "TiN ends, before relaxing and in one cell of its face, in TiN, TiN at 2.1 Å", "PtSn ends, before relaxing and in one cell of its face, in Pt, PtSn at 1.4 Å, Sn at 1.7 Å, Pt at 3.0 Å"], "other_endings": ["in the same DFT with PtSn ending in PtSn, Sn at 0.5 Å, Pt at 1.7 Å, PtSn at 3.1 Å, which ranks 0.76 J/m² behind: contact potential +1.70 eV and work of separation 1.34 J/m², with a bare work function of 4.54 eV for PtSn and Pt–Ti nearest across (its joined cell's furthest atom, of Sn, moved 0.21 Å)"], "bonding": "shortest distance across 2.04 Å (Pt–N, the film's atom first); contacts within 1.17 times their covalent radii and 0.7 Å of both atoms' shortest: Pt–N 3.7 per nm² at 2.04 Å, Sn–Ti 3.7 per nm² at 3.12 Å, Pt–Ti 3.7 per nm² at 3.23 Å", "structure": {"cell_A": [[2.993, 2.993, 0.0], [-5.986, 2.993, 0.0], [0.0, 0.0, 36.0]], "symbols": "Ti N Ti N Ti N Ti N Ti N Ti N Ti N Ti N Ti N Ti N Ti N Ti N Ti N Ti N Ti N Ti N Ti N Ti N Sn Pt Sn Pt Sn Pt Sn Pt Sn Pt Sn Pt Sn Pt Sn Pt", "substrate_atoms": 36, "positions_from_the_learned_potential_A": [[-1.5, 4.49, 6.7], [-2.99, 2.99, 6.51], [-3.0, 2.99, 8.7], [-1.5, 4.49, 8.68], [-1.5, 4.49, 10.78], [-2.99, 2.99, 10.81], [-2.99, 2.99, 12.92], [-1.5, 4.49, 12.89], [-1.49, 4.49, 14.98], [-2.99, 2.99, 15.03], [-2.99, 2.99, 17.08], [-1.49, 4.49, 17.01], [-4.49, 4.49, 6.7], [-5.98, 2.99, 6.51], [2.99, 2.99, 8.7], [-4.49, 4.49, 8.68], [1.49, 1.5, 10.78], [-2.99, 5.98, 10.81], [-0.01, 0.01, 12.92], [-4.49, 4.49, 12.89], [1.49, 1.5, 15.01], [-5.98, 2.99, 15.04], [-0.02, 0.03, 17.09], [1.49, 1.5, 17.11], [-1.5, 1.49, 6.7], [0.0, 2.99, 6.51], [-0.0, 2.99, 8.7], [-1.5, 1.49, 8.68], [-1.5, 1.5, 10.78], [-0.0, 2.99, 10.81], [0.01, 2.99, 12.92], [-1.5, 1.5, 12.89], [-1.5, 1.5, 15.02], [0.0, 2.99, 15.06], [0.03, 2.96, 17.16], [-1.49, 1.49, 17.12], [-1.94, 1.95, 29.49], [0.79, 2.2, 29.22], [-2.59, 5.58, 29.11], [-0.91, 3.91, 27.88], [0.79, 2.21, 26.54], [-2.48, 5.47, 26.31], [-2.76, 2.76, 26.14], [-1.09, 1.1, 24.85], [-2.4, 5.4, 23.57], [-2.69, 2.7, 23.36], [0.0, 3.0, 23.15], [-4.3, 4.31, 21.93], [-2.62, 2.62, 20.62], [0.1, 2.89, 20.39], [-0.21, 0.21, 20.24], [-1.53, 4.53, 19.06]], "relaxed_positions_A": [[-1.5, 4.49, 6.7], [-2.99, 2.99, 6.51], [-3.0, 2.99, 8.7], [-1.5, 4.49, 8.68], [-1.5, 4.49, 10.78], [-2.99, 2.99, 10.81], [-3.0, 2.99, 12.92], [-1.5, 4.49, 12.9], [-1.5, 4.49, 15.0], [-3.0, 3.0, 15.06], [-3.0, 3.0, 17.1], [-1.51, 4.5, 17.02], [-4.49, 4.49, 6.7], [-5.98, 2.99, 6.51], [2.99, 2.99, 8.7], [-4.49, 4.49, 8.68], [1.49, 1.5, 10.78], [-2.99, 5.98, 10.81], [-0.01, 0.01, 12.92], [-4.49, 4.49, 12.88], [1.48, 1.51, 15.0], [-5.99, 3.0, 15.05], [-0.03, 0.03, 17.12], [1.49, 1.5, 17.11], [-1.5, 1.49, 6.7], [0.0, 2.99, 6.51], [-0.0, 2.99, 8.7], [-1.5, 1.49, 8.68], [-1.5, 1.5, 10.78], [-0.0, 2.99, 10.81], [0.01, 2.98, 12.92], [-1.5, 1.5, 12.88], [-1.5, 1.5, 15.01], [-0.0, 3.0, 15.08], [0.02, 2.97, 17.18], [-1.5, 1.5, 17.12], [-1.95, 1.9, 29.52], [0.79, 2.15, 29.25], [-2.59, 5.54, 29.15], [-0.91, 3.86, 27.92], [0.79, 2.17, 26.58], [-2.48, 5.43, 26.34], [-2.76, 2.72, 26.17], [-1.09, 1.05, 24.89], [-2.4, 5.38, 23.58], [-2.67, 2.66, 23.39], [0.01, 2.96, 23.16], [-4.28, 4.28, 21.96], [-2.59, 2.6, 20.62], [0.14, 2.86, 20.41], [-0.19, 0.19, 20.24], [-1.5, 4.5, 19.06]], "largest_force_eV_per_A": 0.012}, "run_times": ["structure search with the learned potential PET-MAD and D3 (52 atoms): 100 s on 16 vCPUs (AMD EPYC).", "r²SCAN+rVV10 relaxation of a slab in our DFT code, 5 runs (16 to 52 atoms): 27 to 118 s each on 16 vCPUs (AMD EPYC).", "r²SCAN+rVV10 single point of a slab in our DFT code, 5 runs (16 to 52 atoms): 15 to 84 s each on 16 vCPUs (AMD EPYC)."]}